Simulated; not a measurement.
{"formula": "Ba6Ga3O", "space_group": "P2_1", "property": "relaxed structure and formation energy", "method": {"name": "r²SCAN", "program": "dft", "known_error": "On alloys and other crystals with few anions or none in our tests, it missed measured formation enthalpies by 0.05 eV per atom and volumes by 1.5% on average. Its competing phases and elements may have used any of our builds. Put on one zero, their energies agreed within 0.13 meV per atom in nine of ten, but about one magnetic run in fifty ended in another state."}, "notes": ["A learned potential took the relaxation's first steps, and DFT finished it. No distortion of lower symmetry was looked for, except any that an order of spins or orbitals brings, so the crystal may be unstable against one.", "The hull is built from a list of measured and predicted phases of these elements, in the same method. Most of those were relaxed by a learned potential and then loosely by DFT, which in a few left the potential's cell as it was.", "The states at the Fermi level are averaged over about 0.1 eV.", "A label such as Ba1 counts that element's sites, in the structure's order.", "The formation energy is relative to bcc Ba, α-Ga and O₂ molecules.", "Our list of phases has no other structure of this formula, so none was compared.", "r²SCAN can give a metal moments that are too large, or that the real one lacks, and can choose the wrong order."], "structure": {"cell": {"a": 9.709, "b": 7.923, "c": 11.235, "beta": 115.22}, "sites": [["Ba", "2a", 0.0558, 0, 0.0202], ["Ba", "2a", 0.0811, 0.9161, 0.413], ["Ba", "2a", 0.3179, 0.1359, 0.8036], ["Ba", "2a", 0.3212, 0.6545, 0.8292], ["Ba", "2a", 0.3425, 0.6459, 0.2988], ["Ba", "2a", 0.3862, 0.1542, 0.332], ["Ga", "2a", 0.0445, 0.3894, 0.3285], ["Ga", "2a", 0.2702, 0.3968, 0.5394], ["Ga", "2a", 0.3213, 0.3756, 0.05], ["O", "2a", 0.2002, 0.9126, 0.2497]], "relaxed_in": "r²SCAN", "before_relaxation": {"source": "a calculated one from the Alexandria database", "space_group": "Cmc2_1", "cell": {"a": 11.923, "b": 17.682, "c": 7.848}, "sites": [["Ba", "4a", 0, 0.0802, 0], ["Ba", "4a", 0, 0.2658, 0.3045], ["Ba", "8b", 0.1601, 0.2757, 0.8155], ["Ba", "8b", 0.1876, 0.4834, 0.29], ["Ga", "4a", 0, 0.4098, 0.5868], ["Ga", "8b", 0.1079, 0.1094, 0.5213], ["O", "4a", 0, 0.2279, 0.994]]}}, "values": {"formation_energy_eV_per_atom": -0.797, "energy_above_hull_meV_per_atom": 62, "cohesive_energy_eV_per_atom": 3.15, "band_gap_eV": 0.0, "states_at_fermi_level_per_eV_per_atom": 0.3, "unenhanced_sommerfeld_coefficient_mJ_per_K2_per_mol_of_atoms": 0.71, "density_g_per_cm3": 4.46, "volume_Å3_per_atom": 39.09, "magnetic_order": "ferromagnetic", "kind_of_order_is_decided_in_this_method": true, "net_moment_μB_per_formula_unit": 1.0, "dimensions_of_bonding": 3, "is_polar": true, "nearest_neighbours_Å": {"Ba–O": 2.45, "Ga–Ga": 2.45, "Ba–Ga": 3.32}, "neighbours": {"Ba1": "1 O at 2.45 Å, 3 Ga (1 at 3.54, 1 at 3.72 and 1 at 3.86 Å) and 7 Ba at 3.80 to 4.36 Å", "Ba2": "1 O at 2.55 Å, 5 Ga at 3.60 to 4.26 Å and 4 Ba (2 at 3.93, 1 at 4.14 and 1 at 4.22 Å)", "Ba3": "4 Ga at 3.35 to 3.78 Å and 7 Ba at 3.82 to 4.36 Å", "Ba4": "4 Ga at 3.32 to 3.72 Å and 5 Ba at 3.82 to 4.14 Å", "Ba5": "1 O at 2.46 Å, 3 Ga (1 at 3.46, 1 at 3.65 and 1 at 3.67 Å) and 4 Ba (1 at 3.85, 1 at 3.92 and 2 at 3.93 Å)", "Ba6": "1 O at 2.52 Å, 4 Ga at 3.44 to 3.79 Å and 6 Ba at 3.80 to 4.05 Å", "Ga1": "1 Ga at 2.45 Å and 7 Ba at 3.60 to 3.85 Å", "Ga2": "1 Ga at 2.45 Å and 6 Ba at 3.48 to 3.69 Å", "Ga3": "8 Ba at 3.32 to 3.86 Å [distorted cube]", "O": "4 Ba at 2.45 to 2.55 Å [OBa₄ tetrahedron, angles 100 to 121°]"}, "lowest_mixture_of_other_formulas": [{"formula": "Ba8Ga7", "space_group": "P2_13", "share_of_atoms": 0.643, "formation_energy_eV_per_atom": -0.468, "structure_is_from": "the Materials Project"}, {"formula": "Ba2O", "space_group": "Ibam", "share_of_atoms": 0.3, "formation_energy_eV_per_atom": -1.86, "structure_is_from": "our own calculations"}, {"formula": "Ba", "share_of_atoms": 0.057}], "energy_above_that_mixture_meV_per_atom": 62}, "notes_on_the_results": {"notes": ["The crystal's relaxation began in space group Cmc2_1 with 20 atoms in the primitive cell, and didn't keep that symmetry."]}, "run_times": {"relaxation_and_ground_state": ["The learned potential PET-MAD, first guess at the structure, which DFT may not use (20 atoms): 15 s on 4 vCPUs (AMD EPYC).", "r²SCAN single point (20 atoms, 16 k-points, spin-polarised): 59 s on 4 vCPUs (AMD EPYC).", "r²SCAN single point, 22 runs: from 13 s (20 atoms, 54 k-points, light settings) to 4.0 min (40 atoms, 30 k-points, spin-polarised, light settings) on 16 vCPUs (AMD EPYC), summing to 24 min.", "r²SCAN relaxation, 12 runs (spin-polarised): from 89 s (40 atoms, 60 k-points, 2 steps) to 8.8 min (40 atoms, 72 k-points, 4 steps) on 16 vCPUs (AMD EPYC), summing to 54 min.", "r²SCAN single point with band energies, 4 runs (20 atoms, 144 k-points, spin-polarised): from 1.8 min (bands at 40 k-points) to 4.8 min (bands at 124 k-points) on 16 vCPUs (AMD EPYC), summing to 13 min.", "Together these used 25 vCPU-hours."]}}